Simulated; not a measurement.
{"formula": "YSc2Cu", "space_group": "Cmcm", "property": "magnetic moments under pressure", "method": {"name": "r²SCAN, from cells of slightly less and more volume with the shape and atoms relaxed, at 0 K", "program": "dft", "known_error": "In our tests of r²SCAN on three strongly magnetic metals, the net moment's fall with pressure was within 12% of the measured one in two of them, but three times too small in YFe₂, and in 29 crystals whose d ln m/d ln V was 1 or more, another meta-GGA found no magnetic order in half, and typically differed by a factor of two in the rest."}, "caution": "The crystal's structure or ground state is in some doubt; see the notes after the results.", "structure": {"cell": {"a": 4.683, "b": 11.025, "c": 7.18}, "sites": [["Y", "4c", 0, 0.0526, 0.25], ["Sc", "8f", 0, 0.345, 0.038], ["Cu", "4c", 0, 0.7942, 0.25]], "relaxed_in": "r²SCAN", "starting_structure": "a calculated one from the Alexandria database"}, "values": {"log_moment_slope_with_log_volume": -0.03, "hydrostatic_bulk_modulus_GPa": 61.3}, "ground_state": {"method": "r²SCAN", "program": "dft", "energy_above_hull_meV_per_atom": 39, "magnetic_order": "antiferromagnetic"}, "notes_on_the_results": {"notes": ["With 2% less and more volume (steps of 0.02 in ln V), and the shape and atoms relaxed, in the same magnetic order, the pressure changes by +1.27 and −1.19 GPa, which is a bulk modulus of 61.3 GPa. Each 1% of volume changes a by 0.28%, b by 0.26% and c by 0.46%.", "The integral of the spin density's size, which is 0.20 μB per atom, changes by −0.05% when squeezed and by −0.16% when stretched, so d ln m/d ln V is −0.03.", "The remaining notes are on the crystal's structure and ground state.", "Only some starts reach its moments, and DFT often gives such a metal moments that the real one lacks, so this one's may not be real."]}, "run_times": {"this_property": ["r²SCAN relaxation in a fixed cell, 7 runs (16 atoms, 270 k-points, spin-polarised): from 52 s (1 step) to 2.1 min (4 steps) on 16 vCPUs, summing to 10 min."]}}